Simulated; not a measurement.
{"formula": "Pb2ZrTiO6", "space_group": "R3m", "property": "a dopant's or impurity's charge states, levels and formation energy", "of": {"defect": "Ag on Pb's site", "site": ["Pb", "3a", 0, 0, 0]}, "series": ["Guests on Pb's site in Pb2ZrTiO6 (R3m)", "Ag on Pb's site in different crystals"], "results": {"r²SCAN": {"method": {"name": "r²SCAN supercell at one k-point, searched from several starting structures in PBEsol, corrected for its size, and set against HSE06's band edges, with the energies of the states that are stable or nearly so from a larger supercell of 130 atoms", "program": "VASP 6.6.1 for the supercells and the alignment of the band edges, and our DFT code for the host's permittivities, gap in HSE06 and competing phases, with our own scripts for the search, the relaxations and the size correction", "known_error": "As it's run here, against 33 measured levels of 4d and 5d metals on a site (21 in Si or Ge), this method was 0.18 eV off on average, or 14% of the gap (35% at worst), and mostly too high, where guessing mid-gap is 26% off. Any that it didn't find in the gap (5) count as at its edge. That passed our mark. As it's run here, 23 levels of single acceptors were 0.20 eV from measured ones on average, or 48% of their mean depth, and mostly too deep. It gave no value for 1 more, which may be the harder ones. The tests of the method as it's run here weren't blind: the calculation, and our rules for which values count, were refined after results on those cases had been seen, though nothing was fitted to them. With earlier builds and no larger supercell, a blind test missed our pass mark on 15 acceptors, whose depths were 0.20 eV from measured ones on average (75% of the mean depth), and mostly too large. Localised holes have come out as much as 0.8 eV too deep, which for Zn in Ga₂O₃ was 108% of the measured depth. Formation energies were checked only for 8 interstitial 3d metals in Si, and were 0.43 eV (16%) from measured ones on average, and mostly too low.", "formation_energies": "They are VASP's, all lowered by 0.04 eV, which is our DFT code's difference from it on single points at a charge of −1, each with its own elements. That is because VASP's PAW files here are lighter."}, "values": {"host_band_gap_in_HSE06_eV": 3.88, "stable_charges": [1, 0, -1], "further_charges_may_be_stable": true, "transition_levels": [{"charges": "+1/0", "rests_on": "the carrier's orbital in the distorted cell without it, which avoids self-interaction", "above_valence_band_eV": 0.71, "below_conduction_band_eV": 3.17}, {"charges": "0/-1", "rests_on": "the carrier's orbital in the distorted cell without it, which avoids self-interaction", "above_valence_band_eV": 0.83, "below_conduction_band_eV": 3.05, "kind": "hole localised at the defect"}], "formation_energy_with_fermi_level_at_valence_band_top_eV": {"+1": 0.99, "0": 1.7, "-1": 2.54}, "formation_energy_with_fermi_level_in_mid_gap_eV": 0.6, "growth_for_these_energies": {"favours_the_defect": "most", "chemical_potentials_from_elements_at_0_K_eV": {"Ag": 0.0, "Pb": -1.39}, "in_equilibrium_with": ["the phases into which the crystal would decompose, in its place", "elemental Ag", "O₂ gas at 1000 K and 1 bar", "solid PbO from the Materials Project"]}, "unpaired_electrons": {"+1": 0, "0": 1, "-1": 0}, "capture_of_a_carrier": {"charge_before": 0, "captures": "electron", "zero_phonon_line_eV": 3.05, "relaxation_energy_eV": 1.12, "mean_phonon_energy_meV": 47, "huang_rhys_factor": null, "classical_barrier_to_nonradiative_capture_eV": 0.83, "emission_peak_if_radiative_eV": 1.93, "emission_width_at_300_K_eV": 0.64}}, "bader_charges": {"method": "Bader's partition of r²SCAN's density in our DFT code, on VASP's structures and spins, in units of e. They are usually much smaller than formal charges.", "by_the_cell's_charge": {"+1": {"guest": 1.11, "atom_that_it_replaces": 1.39, "nearest_neighbours": [{"element": "O", "count": 4, "mean_charge": -1.15, "in_the_perfect_crystal": -1.3}]}, "−1": {"guest": 0.67, "atom_that_it_replaces": 1.39, "nearest_neighbours": [{"element": "O", "count": 8, "mean_charge": -1.29, "in_the_perfect_crystal": -1.3}]}}}, "second_code": {"method": "Our DFT code repeated the stable states in r²SCAN as single points on VASP's structures and spins, with its own PAW files and its own energies of the elements. It then searched each for a lower electronic state, with the spin free and the atoms held. The structures, the band edges, any change in a larger supercell and any hydrogen-like estimate are taken from the first calculation, so those aren't checked. For a localised carrier only the closed shell at its structure was repeated, since its energy is taken from that.", "levels_above_valence_band": {"(+1/0)": {"VASP_eV": 0.71, "dft_eV": 0.78, "difference_as_percent_of_the_gap": 1.7}, "(0/−1)": {"VASP_eV": 0.83, "dft_eV": 0.79, "difference_as_percent_of_the_gap": -1.0}}, "formation_energy_from_the_elements_in_mid_gap": {"VASP_eV": 2.03, "dft_eV": 1.99, "difference_as_percent": -2.2}, "search_by_charge": {"+1": "It found no state more than 0.05 eV lower.", "−1": "It found no state more than 0.05 eV lower."}}}, "HSE06": {"method": {"name": "HSE06 supercell at one k-point, with the atoms relaxed from where r²SCAN left them after a search in PBEsol, and corrected for its size, with r²SCAN's changes of energy in a larger supercell of 130 atoms", "program": "Our DFT code, after the semilocal runs in VASP 6.6.1, with our own scripts for the search, the relaxations and the size correction", "known_error": "As it's run here, against 33 measured levels of 4d and 5d metals on a site (21 in Si or Ge), this method was 0.12 eV off on average, or 10% of the gap (32% at worst), and mostly too high, where guessing mid-gap is 26% off. Any that it didn't find in the gap (6) count as at its edge. That passed our mark. As it's run here, 22 levels of single acceptors were 0.12 eV from measured ones on average, or 29% of their mean depth. It gave no value for 2 more, which may be the harder ones. The tests of the method as it's run here weren't blind: the calculation, and our rules for which values count, were refined after results on those cases had been seen, though nothing was fitted to them. It usually binds a localised hole less deeply than the study in r²SCAN does."}, "values": {"host_band_gap_eV": 3.92, "stable_charges": [1, -1, -2], "transition_levels": [{"charges": "+1/-1", "above_valence_band_eV": 0.64, "below_conduction_band_eV": 3.28}, {"charges": "-1/-2", "above_valence_band_eV": 3.31, "below_conduction_band_eV": 0.61}]}}, "DD-RSH-CAM": {"method": {"name": "DD-RSH-CAM supercell at one k-point, with the atoms relaxed from where r²SCAN left them after a search in PBEsol, and corrected for its size, with r²SCAN's changes of energy in a larger supercell of 130 atoms", "program": "Our DFT code, after the semilocal runs in VASP 6.6.1, with our own scripts for the search, the relaxations and the size correction", "known_error": "As it's run here, against 31 measured levels of 4d and 5d metals on a site (21 in Si or Ge), this method was 0.17 eV off on average, or 13% of the gap (32% at worst), and mostly too high, where guessing mid-gap is 25% off. Any that it didn't find in the gap (6) count as at its edge. That passed our mark. It gave no value for 2 more. As it's run here, 20 levels of single acceptors were 0.53 eV from measured ones on average, or 122% of their mean depth, and mostly too deep. We count that as a miss. It gave no value for 4 more, which may be the harder ones. The tests of the method as it's run here weren't blind: the calculation, and our rules for which values count, were refined after results on those cases had been seen, though nothing was fitted to them. Localised holes have come out over 1 eV too deep, which for Li in MgO is over 150% of the measured depth."}, "values": {"host_band_gap_eV": 4.42, "stable_charges": [1, -1, -2], "transition_levels": [{"charges": "+1/-1", "above_valence_band_eV": 0.74, "below_conduction_band_eV": 3.68}, {"charges": "-1/-2", "above_valence_band_eV": 3.34, "below_conduction_band_eV": 1.08}], "capture_of_a_carrier": {"charge_before": -2, "captures": "hole", "zero_phonon_line_eV": 3.34, "relaxation_energy_eV": 1.01, "mean_phonon_energy_meV": 80, "huang_rhys_factor": null, "classical_barrier_to_nonradiative_capture_eV": 1.34, "emission_peak_if_radiative_eV": 2.33, "emission_width_at_300_K_eV": 0.7}}}}, "agreement": "The functionals r²SCAN, HSE06 and DD-RSH-CAM agree that this defect can turn positive (a donor level) or negative (an acceptor level), but not on its charges: in r²SCAN it is stable at a charge of +1, 0 and −1; in HSE06 and DD-RSH-CAM at +1, −1 and −2. A level counts here however deep it is, and needn't dope the crystal. In r²SCAN a state at a disputed charge isn't counted, so that difference may not be real. Further charges may be stable in r²SCAN. Of the levels that can be compared, (−1/−2) differs most: HSE06 and DD-RSH-CAM put it 84% and 76% of the way up their gaps, and differ by 8% of the gap. These results aren't independent: the hybrids start from r²SCAN's structures and spins, or from each other's, and try no other charge, and r²SCAN takes HSE06's band edges.", "formation_energy_from_the_elements_in_mid_gap": {"about": "The guest comes from its element at 0 K, and any atom that it replaces returns to its own, so no compound limits their chemical potentials. The Fermi level is in the middle of HSE06's gap, and each method has its own lowest charge there. The elements have r²SCAN's structures and magnetic orders in each method, but for weak moments and moves worth under 0.05 eV, and any change that r²SCAN found in a larger supercell is added in each. Unless it's noted otherwise, the r²SCAN and rev-vdW-DF2 values are VASP's, shifted by our DFT code's difference from it on single points in r²SCAN. The HSE06 value comes from the same code and supercells as its levels, with no dispersion forces. The rev-vdW-DF2 value comes from single points in VASP on r²SCAN's structures and spins, at each charge within 0.5 eV of the lowest in r²SCAN. HSE06's and rev-vdW-DF2's formation energies haven't been checked against measurements.", "r²SCAN": {"program": "VASP, shifted towards our DFT code", "charge": -1, "energy_eV": 1.99}, "HSE06": {"program": "our DFT code", "charge": -1, "energy_eV": 1.7, "by_charge_with_fermi_level_at_valence_band_top_eV": {"+1": 2.37, "−1": 3.66, "−2": 6.97}}, "rev-vdW-DF2": {"program": "VASP, shifted towards our DFT code", "charge": -1, "energy_eV": 1.98}, "agreement": {"on_the_sign": "they agree", "spread_eV": 0.29, "spread_as_percent_of_the_mean_size": 15}}, "explaining_quantities": {"about": "These are for the first supercell, and the charges that came out stable, except those whose energy is only an estimate. Each functional relaxes from the last one's structure, and stops once it's predicted to gain under 8 meV more (16 in r²SCAN, after its first step), so distances may be a few hundredths of an Å off its own minimum, or still the last one's. One k-point can split bonds that should be equal, by as much as 6% for a soft centre in a narrow gap, and so a splitting of that size doesn't show a real distortion. A guest's move off its site may be false too. Orbitals are Kohn–Sham ones at the supercell's one k-point, which misses the band edges, and count from that functional's own valence-band top with no correction for the cell's charge, so they aren't transition levels. The nearest atoms needn't all be bonded.", "host_band_edges_on_r²SCAN's_structure_with_the_mean_potentials_aligned": {"r²SCAN": {"valence_band_top_eV": 0.0, "conduction_band_bottom_eV": 2.99}, "HSE06": {"valence_band_top_eV": -0.43, "conduction_band_bottom_eV": 3.45}}, "host_static_permittivity_in_r²SCAN_principal_values": [30.0, 177.4, 177.4], "r²SCAN": {"moments_and_shares": "within VASP's atomic spheres", "nearest_atoms_of_the_replaced_atom_Å": {"O": [2.47, 2.47, 2.47, 2.91, 2.91, 2.91, 2.92, 2.92, 2.93]}, "by_charge": {"+1": {"nearest_atoms_Å": {"O": [2.0, 2.02, 2.02, 2.02], "Zr": [3.02, 3.04], "Pb": [3.02], "Ti": [3.08, 3.11]}, "guest_off_its_site_Å": 1.38, "largest_move_of_a_host_atom_Å": 0.34, "the_cell's_moment_μB": 0, "highest_filled_orbital": {"eV": -0.26, "percent_on_the_guest": 2}, "lowest_empty_orbital": {"eV": 1.05, "percent_on_the_guest": 41}}, "0": {"nearest_atoms_Å": {"O": [2.16, 2.26, 2.27, 2.59, 2.85, 2.97, 3.13], "Zr": [3.1], "Ti": [3.11]}, "guest_off_its_site_Å": 0.43, "largest_move_of_a_host_atom_Å": 0.43, "percent_of_the_trapped_carrier_on_the_guest": 57}, "-1": {"nearest_atoms_Å": {"O": [2.55, 2.62, 2.71, 2.73, 2.77, 2.82, 3.05, 3.11, 3.14, 3.16]}, "guest_off_its_site_Å": 0.23, "largest_move_of_a_host_atom_Å": 0.29, "the_cell's_moment_μB": 0, "highest_filled_orbital": {"eV": -0.22, "percent_on_the_guest": 11}, "lowest_empty_orbital": {"eV": 3.09, "percent_on_the_guest": 2}}}}, "HSE06": {"moments_and_shares": "Hirshfeld's and Voronoi's, in our DFT code", "nearest_atoms_of_the_replaced_atom_Å": {"O": [2.42, 2.43, 2.43, 2.92, 2.92, 2.92, 2.93, 2.93, 2.93]}, "by_charge": {"+1": {"nearest_atoms_Å": {"O": [1.98, 1.99, 2.0, 2.01], "Pb": [3.01], "Zr": [3.02, 3.03], "Ti": [3.06, 3.12]}, "guest_off_its_site_Å": 1.41, "largest_move_of_a_host_atom_Å": 0.36, "the_cell's_moment_μB": 0, "highest_filled_orbital": {"eV": -0.28, "percent_on_the_guest": 2}, "lowest_empty_orbital": {"eV": 2.0, "percent_on_the_guest": 36}}, "-1": {"nearest_atoms_Å": {"O": [2.56, 2.61, 2.74, 2.77, 2.79, 2.81, 3.01, 3.09, 3.09, 3.17]}, "guest_off_its_site_Å": 0.19, "largest_move_of_a_host_atom_Å": 0.3, "the_cell's_moment_μB": 0, "highest_filled_orbital": {"eV": -0.28, "percent_on_the_guest": 0}, "lowest_empty_orbital": {"eV": 4.04, "percent_on_the_guest": 3}}, "-2": {"nearest_atoms_Å": {"O": [2.59, 2.64, 2.65, 2.79, 2.88, 2.9, 3.0, 3.02, 3.02, 3.22]}, "guest_off_its_site_Å": 0.13, "largest_move_of_a_host_atom_Å": 0.29, "the_cell's_moment_μB": 1, "moment_on_the_guest_μB": 0.0, "highest_filled_orbital": {"eV": 2.4, "percent_on_the_guest": 0}, "lowest_empty_orbital": {"eV": 4.09, "percent_on_the_guest": 4}}}}, "DD-RSH-CAM": {"moments_and_shares": "Hirshfeld's and Voronoi's, in our DFT code", "nearest_atoms_of_the_replaced_atom_Å": {"O": [2.4, 2.41, 2.41, 2.93, 2.93, 2.93, 2.94, 2.94, 2.94]}, "by_charge": {"+1": {"nearest_atoms_Å": {"O": [1.97, 1.98, 1.98, 1.99], "Zr": [3.0, 3.04], "Pb": [3.01], "Ti": [3.02, 3.14]}, "guest_off_its_site_Å": 1.45, "largest_move_of_a_host_atom_Å": 0.38, "the_cell's_moment_μB": 0, "highest_filled_orbital": {"eV": -0.26, "percent_on_the_guest": 2}, "lowest_empty_orbital": {"eV": 2.65, "percent_on_the_guest": 36}}, "-1": {"nearest_atoms_Å": {"O": [2.61, 2.61, 2.66, 2.79, 2.82, 2.93, 2.97, 2.99, 3.02, 3.23, 3.24]}, "guest_off_its_site_Å": 0.17, "largest_move_of_a_host_atom_Å": 0.3, "the_cell's_moment_μB": 0, "highest_filled_orbital": {"eV": -0.26, "percent_on_the_guest": 0}, "lowest_empty_orbital": {"eV": 4.69, "percent_on_the_guest": 5}}, "-2": {"nearest_atoms_Å": {"O": [2.59, 2.63, 2.63, 2.82, 2.9, 2.92, 2.98, 2.98, 2.99]}, "guest_off_its_site_Å": 0.14, "largest_move_of_a_host_atom_Å": 0.29, "the_cell's_moment_μB": 1, "moment_on_the_guest_μB": 0.0, "highest_filled_orbital": {"eV": 1.58, "percent_on_the_guest": 0}, "lowest_empty_orbital": {"eV": 4.74, "percent_on_the_guest": 9}}}}}, "structure": {"host": {"relaxed_in": "r²SCAN", "relaxed_by": "our DFT code", "cell": {"a": 5.734, "c": 14.243}, "sites": [["Pb", "3a", 0, 0, 0], ["Pb", "3a", 0, 0, 0.4975], ["Zr", "3a", 0, 0, 0.7297], ["Ti", "3a", 0, 0, 0.2297], ["O", "9b", 0.1667, 0.8333, 0.2936], ["O", "9b", 0.1768, 0.8232, 0.7988]], "starting_structure": "a calculated one from the Materials Project"}, "defect_in_r²SCAN": {"supercell_vectors_Å": [[5.734, -6.621, -4.748], [-2.867, 8.276, -4.748], [5.734, 6.621, 4.748]], "the_16_nearest_atoms_from_the_guest_by_charge_Å": {"+1": [["O", 1.37, -0.55, 1.35], ["O", -1.38, -0.62, 1.34], ["O", 1.34, 1.11, -1.03], ["O", -1.38, 1.03, -1.06], ["Zr", -2.98, 0.35, 0.35], ["Pb", -0.06, 2.38, 1.87], ["Zr", 2.99, 0.4, 0.36], ["Ti", -0.1, 2.18, -2.17], ["Ti", -0.09, -1.3, 2.82], ["O", 2.87, -1.27, -1.04], ["O", 0.14, -2.95, 1.63], ["O", 0.06, 0.48, -3.41], ["O", -3.13, -1.27, -1.08], ["O", -0.05, 0.38, 3.72], ["O", 2.82, 2.13, 1.4], ["O", -0.15, 3.67, -1.05]], "0": [["O", 1.07, 0.71, 1.74], ["O", -1.58, 0.44, 1.55], ["O", 2.13, -0.13, -0.79], ["O", -0.09, -1.81, 1.85], ["O", 1.15, 2.51, -0.71], ["O", -1.73, 2.28, -0.78], ["Zr", 2.64, 1.5, 0.63], ["Ti", -0.35, -0.19, 3.08], ["O", 1.17, -2.79, -0.78], ["O", -1.73, -2.56, -0.72], ["O", -0.15, 1.54, -3.02], ["Zr", -3.08, 1.46, 0.64], ["O", -3.38, -0.17, -0.76], ["Zr", -0.31, -3.39, 0.66], ["O", 1.09, -1.2, -3.12], ["Ti", -0.34, 3.17, -1.7]], "-1": [["O", 1.34, 0.57, 2.1], ["O", -1.46, 0.51, 2.11], ["O", -1.48, 2.23, -0.44], ["O", 2.68, -0.19, -0.46], ["O", 1.38, 2.37, -0.41], ["O", 0.08, -1.82, 2.15], ["O", -1.52, -2.62, -0.38], ["O", 0.06, 1.53, -2.71], ["O", -3.11, -0.22, -0.39], ["O", 1.44, -2.79, -0.42], ["O", 1.38, -1.12, -2.72], ["Zr", 2.78, 1.44, 0.99], ["Zr", -2.83, 1.44, 0.97], ["Ti", -0.13, -0.16, 3.36], ["O", -1.69, -1.03, -2.73], ["Ti", -0.1, 3.16, -1.38]]}}}, "notes": {"on all the methods": ["Charges from +1 to −3 were calculated, in a supercell of 60 atoms whose images lie 10.0 Å apart. There, at one mean-value k-point, away from Γ, VASP relaxed 105 defect structures with PBEsol, and then, with r²SCAN, the best at each charge that the defect held. A relaxation stops, often at its first step in the second functional, once it is predicted to gain under 4 meV more in the first or 8 meV in the second (16 after its first step), and that gain is counted. One that runs out of steps may have up to 50 meV left. The size correction (after Kumagai and Oba) uses a static permittivity of 30 to 177 by axis. Of the structures in PBEsol, 40 began from random distortions on the reported site, at charges of +1, 0, −1 and −2, and ten of these came to no usable end. Where PBEsol left other forms near the best there, the lowest few were relaxed in r²SCAN too. Next, three in PBEsol began from the best structure of a nearby charge. Last, at +1, 16 in PBEsol began with two of the host's O atoms joined. That stage, with its finds carried to nearby charges, lowered the first supercell's own state by 0.08 eV at −2. Since the first supercell's size can decide between close structures, two more of them, at a charge of −1, were relaxed in r²SCAN in a larger one too. No clearly lower state came of that. Each of two sites of Pb had its own search through the charges. The numbers here are for the site Pb1, on which the defect costs least in r²SCAN, to within 0.05 eV, at a charge of 0.", "The levels on the other site are only for information, and are from r²SCAN's energies in the first supercell, counted from HSE06's valence-band top. On Pb2 it costs 0.07 eV less in mid-gap, and has (+1/0) at 0.67 eV; (0/−1) at 0.78 eV.", "Only the nearest neighbours are listed, so longer bonds may be left out.", "An element's sites are numbered in the order in which the structure lists them.", "Every value leaves out spin–orbit coupling, which in r²SCAN narrows the host's gap by 0.03 eV (1%).", "The host was relaxed with its symmetry kept. On a coarser k-mesh that both codes took, VASP's gap with the supercell's PAW files differs from our DFT code's in HSE06 by −0.056 eV (−1.4%), and in DD-RSH-CAM by +0.013 eV (+0.3%). The conduction-band bottom is set by our DFT code's gap, so depths below it from VASP's cells would change by as much against VASP's own.", "DD-RSH-CAM's share of exact exchange comes from the electronic permittivity in r²SCAN, and wasn't made self-consistent. Fitted to the screening in the random-phase approximation on r²SCAN's bands, its inverse range is 1.40 Å⁻¹.", "The search can still miss a lower structure. In 91 settled defects of a random sample, twelve further random starting structures at each charge that they held lowered the least energy at some Fermi level by over 0.1 eV in 11, in r²SCAN's first supercell. The median of those falls was 0.4 eV (17% of the gap), and the largest 1.9 eV. Counting unstable charges too, 27 of 424 states fell by over 0.1 eV. This record's values include no such further random structures.", "At a charge of −2, the stage with random starts replaced the search's earlier state, for a gain of under 0.5 eV. That earlier state didn't go on to any larger supercell or hybrid, where it could be the lower. ", "To scale any error here, 0.1 eV is 2.6% of this crystal's gap in HSE06. The tests and other runs of ours that the methods' notes cite mostly used earlier builds of the programs."], "on r²SCAN": ["Aligned by the mean electrostatic potential, HSE06's valence-band top lies 0.43 eV below r²SCAN's, and its conduction-band bottom 0.46 eV above r²SCAN's, whose gap is 2.99 eV with the supercell's settings. Unless it is said below, a deep level stays put while those edges move, so its depth changes by that edge's shift.", "With r²SCAN, VASP also relaxed the states that are stable or nearly so in a larger supercell, of 130 atoms whose images lie 12.8 Å apart, and corrected them likewise. That changed their energies by −0.05 eV at +1, −0.01 eV at 0, +0.06 eV at 0 with the hole trapped, 0.00 eV at 0 with the hole trapped in another way and −0.05 eV at −1. The results include those changes, while the structures and the relaxation that follows a capture are the first cell's. Any other charge takes the change of the nearest one that was repeated without a trapped carrier. Counting from the valence-band top, the first cell alone gave (+1/0) unsettled at 0.61 eV; (0/−1) at 0.94 eV. A still larger cell might move (+1/0) and (0/−1) by up to as much again, either way.", "At the level (0/−1) the hole is localised on a single Ag (one with 5 O neighbours). Its energy is taken from the orbital that it empties, in the distorted cell with that orbital filled, since r²SCAN would spread it out, and moves with the valence-band top from r²SCAN to HSE06.", "At a charge of −1, it has 8 O at 2.55 to 3.11 Å, where Pb had 9 O at 2.44 to 2.92 Å (of which 2 O are now 3.14 to 3.16 Å away). At a charge of +1, it has 4 O at 2.00 to 2.02 Å, where Pb had 9 O at 2.44 to 2.92 Å (of which 5 O are now 3.31 to 4.20 Å away), and lies 1.4 Å off the site. At a charge of 0 the defect has the localised hole. 57% of its orbital is on one Ag, with 32% in all on three O nearby. The Ag's 5 bonds to O, of 2.55 to 2.77 Å, change by between −0.46 and +0.26 Å. The Ag moves 0.48 Å relative to those neighbours.", "These energies put the crystal 31 meV per atom above its competing phases of other formulas, so it is taken as level with them, which narrows the chemical potentials' range or fixes them.", "At a charge of 0 the defect can capture an electron from the conduction-band bottom, which frees 3.05 eV. The atoms then move, by 6.8 amu^½ Å in mass-weighted distance, and give 1.12 eV to phonons, so the emission peaks at 1.93 eV. Of that relaxation, 0.30 eV is the correction for the cell's size, mostly for the ions' polarisation beyond it. The motion and its forces are only those within the cell. By the forces that set off that motion, the phonons' mean energy is 47 meV. That makes the band 0.54 eV wide at half its height in the cold, and 0.64 eV at 300 K. The two states' parabolas cross 0.83 eV up, which is the classical barrier to capture without light. Any error in HSE06's gap passes into these energies. Stiff modes rule the phonons' mean energy, and far softer ones the atoms' motion, so that Huang–Rhys factor can't be trusted. This isn't the light of a transition within Ag's own d or f shells, which wasn't calculated. The electron is taken from its band's edge, though by this method it first traps itself in this crystal, by 0.39 eV, which would lower the zero-phonon line by as much. In our tests of an earlier version of this method in GaN, emission peaks were 0.15 to 0.9 eV too low, or 4 to 26% of its gap.", "Where Ag has a partly filled d or f shell, its levels are less sure, since r²SCAN misplaces such a shell.", "These further numbers aren't settled. A state at a charge of −2 isn't counted, since a carrier is too loosely held for this method to be trusted on its energy. If it is counted, then by r²SCAN's own states, at +1, 0, −1, −2 and −3, without the trapped one, (−1/−2) lies 0.01 eV below the conduction-band bottom. A carrier in a wide orbital is counted from its band edge there, and moves with it from r²SCAN to HSE06. The energy of so spread an electron depends on the cell. At its one k-point, the perfect crystal's lowest empty level lies 0.07 eV above the conduction-band bottom.", "O₂ is taken as no richer than at 1000 K and 1 bar, and all else is at 0 K. With the Fermi level less than 1.34 eV below the conduction-band bottom its energy is below zero, so it would form until it had pushed the Fermi level back.", "The charge 0 is stable by only 0.06 eV, which is within this method's error, so it may not be stable at all. In such a compound of Pb and Ti, HSE06's gap may be too wide as well as too narrow, and the levels' depths err with it. The edges' error also passes into the formation energies of charged states, and of those with a shallow or localised carrier.", "The chemical potentials rest on energies at 0 K in r²SCAN, by our DFT code, of the elements, the host and any competing phases, each relaxed within its symmetry and searched for lower magnetic states in small cells. Those phases were picked from lists of known and predicted crystals by earlier calculations and learned potentials' estimates, so one may have been missed. Unmeasured cells that seem to be only the host with a little of the guest weren't counted."], "on HSE06": ["Our DFT code then relaxed the perfect cell and five of the defect's structures in HSE06, on the same lattice. The perfect cell's atoms moved by up to 0.04 Å, which gained 0.07 eV, and the defect's structures were given the same moves beforehand. The valence-band top and the gap of 3.92 eV are HSE06's by our DFT code for the crystal's own cell, whose atoms were relaxed likewise, but on a k-mesh and with its symmetry kept. That widened the gap by 0.04 eV.", "At each structure's end our DFT code searched for a lower electronic state, with the net spin free. The atoms were held in that search, so it can miss a state that is lower only once they have moved. For the states that count it found none more than 0.03 eV lower.", "With r²SCAN, VASP also relaxed the states that are stable or nearly so in a larger supercell, of 130 atoms whose images lie 12.8 Å apart, and corrected them likewise. That changed their energies by −0.05 eV at +1, 0.00 eV at 0 and −0.05 eV at −1. HSE06 wasn't run in that cell, and its energies at those charges are given the same changes. A still larger cell might move a level by up to as much again, either way. Any other charge takes the change of the nearest one that was repeated without a trapped carrier. Where its own hole is spread and not trapped, that state takes the change of the one without it.", "As the Fermi level rises through the gap, the defect's charge goes from +1 to −1, then −2. (+1/−1) lies 0.64 eV above the valence-band top and 3.28 eV below the conduction-band bottom. It takes more than one electron at once (negative U), and there the charge 0 lies 0.28 eV higher. (−1/−2) lies 3.31 eV above the valence-band top and 0.61 eV below the conduction-band bottom.", "Counting from the valence-band top, the study from r²SCAN's energies, in HSE06's gap of 3.88 eV on r²SCAN's structure, has (+1/0) at 0.71 eV; (0/−1) at 0.83 eV. That study's energy at a charge of 0 isn't plain r²SCAN's, whose self-interaction tends to spread a carrier. The trapped hole's energy is taken from its orbital, as calculated in the same structure without that carrier.", "At a charge of −1, it has 9 O at 2.56 to 3.09 Å, where Pb had 9 O at 2.40 to 2.93 Å. At a charge of −2, with one unpaired electron and 83% of the atoms' spin on one Ti, it has 9 O at 2.59 to 3.02 Å, where Pb had 9 O at 2.40 to 2.93 Å. At a charge of +1, it has 4 O at 1.98 to 2.01 Å, where Pb had 3 O at 2.40 Å (of which 1 O is now 3.39 Å away), and lies 1.4 Å off the site.", "The defect's own relaxation in HSE06 gained 0.10 eV at +1, 0.05 eV at 0, 0.05 eV at −1 and 0.44 eV at −2. With self-interaction taken out, the study in r²SCAN traps a hole 0.83 eV from the valence-band top, at a charge of 0. Methods can differ by half an eV or more on such a carrier, even on one structure.", "The following capture's numbers are only for information, and aren't settled, since one of its two states isn't counted as stable. At a charge of +1 the defect can capture an electron from the conduction-band bottom, which frees 3.00 eV. The atoms then move, by 4.2 amu^½ Å in mass-weighted distance, and give 1.23 eV to phonons, so the emission peaks at 1.76 eV. Of that relaxation, 0.32 eV is the correction for the cell's size, mostly for the ions' polarisation beyond it. The motion and its forces are only those within the cell. By the forces that set off that motion, the phonons' mean energy is 65 meV, and so the Huang–Rhys factor is 19. That makes the band 0.67 eV wide at half its height in the cold, and 0.72 eV at 300 K. The two states' parabolas cross 0.63 eV up, which is the classical barrier to capture without light. Any error in HSE06's gap passes into these energies. This capture is at the level (+1/0), 0.92 eV above the valence-band top and 3.00 eV below the conduction-band bottom. That isn't among the levels above, since the state at a charge of 0 misses being stable by 0.28 eV where it comes nearest. In that state, with one unpaired electron and 38% of the atoms' spin on one Ag, it has 4 O at 2.13 to 2.17 Å, where Pb had 3 O at 2.40 Å (of which 1 O is now 3.26 Å away), and lies 1.2 Å off the site.", "Where Ag has a partly filled d or f shell, its levels are less sure, since its starting structures and spins come from semilocal functionals, and a hybrid too can misplace such a shell.", "The study in r²SCAN doesn't count a charge of −2, since a carrier is too loosely held there. By that study one electron traps itself in the perfect crystal, and gains 0.39 eV. So the last electron may belong or pass to the host, and that charge may not be stable. In such a compound of Pb and Ti, HSE06's gap may be too wide as well as too narrow, and the levels' depths err with it."], "on DD-RSH-CAM": ["Our DFT code then relaxed the perfect cell and five of the defect's structures in DD-RSH-CAM, on the same lattice. The perfect cell's atoms moved by up to 0.06 Å, which gained 0.17 eV, and the defect's structures were given the same moves beforehand. The valence-band top and the gap of 4.42 eV are DD-RSH-CAM's by our DFT code for the crystal's own cell, whose atoms were relaxed likewise, but on a k-mesh and with its symmetry kept. That widened the gap by 0.05 eV. DD-RSH-CAM's share of exact exchange falls from 100% at short range to 16% at long range, which is the inverse of the crystal's electronic permittivity, and is half way between at 0.3 Å. Where a band edge is made of d levels whose shell isn't full, DD-RSH-CAM's gap can be far too wide: by 1 to 3 eV in the monoxides from MnO to NiO (Liu et al., 2020, J. Phys.: Condens. Matter 32, 015502). In our tests it is 0.7 eV too wide in TiO₂, whose shell is empty, and in LiCoO₂, whose cobalt has no moment, it is 6.5 eV where HSE06 gives 4.2.", "At each structure's end our DFT code searched for a lower electronic state, with the net spin free. The atoms were held in that search, so it can miss a state that is lower only once they have moved. For the states that count it found none more than 0.03 eV lower.", "With r²SCAN, VASP also relaxed the states that are stable or nearly so in a larger supercell, of 130 atoms whose images lie 12.8 Å apart, and corrected them likewise. That changed their energies by −0.05 eV at +1, 0.00 eV at 0 and −0.05 eV at −1. DD-RSH-CAM wasn't run in that cell, and its energies at those charges are given the same changes. A still larger cell might move a level by up to as much again, either way. Any other charge takes the change of the nearest one that was repeated without a trapped carrier. Where its own hole is spread and not trapped, that state takes the change of the one without it.", "As the Fermi level rises through the gap, the defect's charge goes from +1 to −1, then −2. (+1/−1) lies 0.74 eV above the valence-band top and 3.68 eV below the conduction-band bottom. It takes more than one electron at once (negative U), and there the charge 0 lies 0.25 eV higher. (−1/−2) lies 3.34 eV above the valence-band top and 1.08 eV below the conduction-band bottom.", "Counting from the valence-band top, the study from r²SCAN's energies, in HSE06's gap of 3.9 eV, has (+1/0) at 0.71 eV; (0/−1) at 0.83 eV. That puts (+1/0) 3.17 eV and (0/−1) 3.05 eV below HSE06's conduction-band bottom. That study's energy at a charge of 0 isn't plain r²SCAN's, whose self-interaction tends to spread a carrier. The trapped hole's energy is taken from its orbital, as calculated in the same structure without that carrier.", "At a charge of −1, it has 9 O at 2.61 to 3.02 Å, where Pb had 9 O at 2.37 to 2.94 Å. At a charge of −2, with one unpaired electron and 85% of the atoms' spin on one Ti, it has 9 O at 2.59 to 2.99 Å, where Pb had 9 O at 2.37 to 2.94 Å. At a charge of +1, it has 4 O at 1.98 Å, where Pb had 3 O at 2.38 Å (of which 1 O is now 3.41 Å away), and lies 1.4 Å off the site.", "The defect's own relaxation in DD-RSH-CAM gained 0.20 eV at +1, 0.11 eV at 0, 0.11 eV at −1 and 0.64 eV at −2. With self-interaction taken out, the study in r²SCAN traps a hole 0.83 eV from the valence-band top, at a charge of 0. Methods can differ by half an eV or more on such a carrier, even on one structure.", "At a charge of −2 the defect can capture a hole from the valence-band top, which frees 3.34 eV. The atoms then move, by 5.6 amu^½ Å in mass-weighted distance, and give 1.01 eV to phonons, so the emission peaks at 2.33 eV. Of that relaxation, 0.22 eV is the correction for the cell's size, mostly for the ions' polarisation beyond it. The motion and its forces are only those within the cell. By the forces that set off that motion, the phonons' mean energy is 80 meV. That makes the band 0.67 eV wide at half its height in the cold, and 0.70 eV at 300 K. The two states' parabolas cross 1.3 eV up, which is the classical barrier to capture without light. Any error in DD-RSH-CAM's gap passes into these energies. Stiff modes rule the phonons' mean energy, and far softer ones the atoms' motion, so that Huang–Rhys factor can't be trusted. This isn't the light of a transition within Ag's own d or f shells, which wasn't calculated. This hybrid's light, as it's calculated here, wasn't checked against measurement.", "Where Ag has a partly filled d or f shell, its levels are less sure, since its starting structures and spins come from semilocal functionals, and a hybrid too can misplace such a shell.", "The study in r²SCAN doesn't count a charge of −2, since a carrier is too loosely held there. By that study one electron traps itself in the perfect crystal, and gains 0.39 eV. So the last electron may belong or pass to the host, and that charge may not be stable."]}, "run_times": ["HSE06 single point, with a search for lower states, in our DFT code, 2 runs (60 atoms): 232 to 586 s each on 8 vCPUs (AMD EPYC, Intel Xeon).", "HSE06 relaxation, with a search for lower states, in our DFT code, 6 runs (60 atoms): 218 to 2,474 s each on 8 vCPUs (AMD EPYC, Intel Xeon).", "HSE06 band edges of the host in our DFT code (10 atoms): 26 s on 16 vCPUs (AMD EPYC).", "HSE06 relaxation of the host's own cell in our DFT code (10 atoms): 149 s on 8 vCPUs (Intel Xeon).", "HSE06 band edges of the host in our DFT code (10 atoms): 80 s on 8 vCPUs (Intel Xeon).", "DD-RSH-CAM single point, with a search for lower states, in our DFT code, 2 runs (60 atoms): 198 to 562 s each on 8 vCPUs (AMD EPYC, Intel Xeon).", "DD-RSH-CAM relaxation, with a search for lower states, in our DFT code, 8 runs (60 atoms): 348 to 3,803 s each on 8 vCPUs (AMD EPYC, Intel Xeon).", "DD-RSH-CAM band edges of the host in our DFT code (10 atoms): 46 s on 16 vCPUs (AMD EPYC).", "DD-RSH-CAM relaxation of the host's own cell in our DFT code (10 atoms): 126 s on 8 vCPUs (AMD EPYC).", "DD-RSH-CAM band edges of the host in our DFT code (10 atoms): 94 s on 8 vCPUs (AMD EPYC).", "HSE06 single point of a reference in our DFT code, 2 runs (1 atoms): 16 to 18 s each on 8 vCPUs (AMD EPYC).", "r²SCAN single point, with a search for lower states, in our DFT code, 4 runs (60 atoms): 42 to 79 s each on 8 vCPUs (AMD EPYC, Intel Xeon).", "r²SCAN single point of a reference in our DFT code, 2 runs (1 atoms): 4 s each on 8 vCPUs (AMD EPYC)."]}